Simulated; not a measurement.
{"formula": "Rb2MnBr4", "space_group": "P2_1/m", "property": "relaxed structure and formation energy", "method": {"name": "r²SCAN+U+rVV10 (U = 1.7 eV on Mn)", "program": "dft", "known_error": "On oxides and halides with a U in our tests, it missed measured formation enthalpies by 0.03 eV per atom and volumes by 2% on average. Its competing phases and elements may have used any of our builds. Put on one zero, their energies agreed within 0.13 meV per atom in nine of ten, but about one magnetic run in fifty ended in another state."}, "notes": ["A learned potential took the relaxation's first steps, and DFT finished it. No distortion of lower symmetry was looked for, except any that an order of spins or orbitals brings, so the crystal may be unstable against one.", "The hull is built from a list of measured and predicted phases of these elements, in the same method. Most of those were relaxed by a learned potential and then loosely by DFT, which in a few left the potential's cell as it was.", "The energies of the metals with a U, and of O₂, F₂ and Cl₂, each have a shift that is fitted to measured formation enthalpies.", "A label such as Rb1 counts that element's sites, in the structure's order.", "The formation energy is relative to bcc Rb, Mn's fitted energy and solid Br₂.", "Its gap is called direct or indirect in the zone of the magnetic cell, which is twice as large as the crystal's primitive cell and folds its bands.", "In our tests on five chlorides and bromides, the gap in r²SCAN with a U was up to 1.5 eV too narrow.", "r²SCAN+U+rVV10 can choose the wrong magnetic order, or give one to a crystal that really has none."], "values": {"formation_energy_eV_per_atom": -1.681, "energy_above_hull_meV_per_atom": 22, "band_gap_eV": 4.18, "gap_is_direct": true, "least_direct_gap_eV": 4.18, "density_g_per_cm3": 3.67, "volume_Å3_per_atom": 35.3, "magnetic_order": "antiferromagnetic", "kind_of_order_is_decided_in_this_method": true, "net_moment_μB_per_formula_unit": 0.0, "dimensions_of_bonding": 3, "is_polar": false, "nearest_neighbours_Å": {"Mn–Br": 2.48, "Rb–Br": 3.39}, "neighbours": {"Rb1": "9 Br at 3.39 to 3.95 Å and 1 Mn at 3.86 Å", "Rb2": "8 Br at 3.40 to 3.86 Å", "Mn": "4 Br (1 at 2.48, 2 at 2.50 and 1 at 2.52 Å) [MnBr₄ tetrahedron, angles 102 to 116°]", "Br1": "1 Mn at 2.48 Å and 4 Rb (1 at 3.39, 1 at 3.40 and 2 at 3.86 Å)", "Br2": "1 Mn at 2.52 Å and 5 Rb at 3.46 to 3.95 Å", "Br3": "1 Mn at 2.50 Å and 4 Rb at 3.45 to 3.56 Å"}, "lowest_mixture_of_other_formulas": [{"formula": "Rb4MnBr6", "space_group": "R-3c", "share_of_atoms": 0.524, "formation_energy_eV_per_atom": -1.812, "structure_is_by_analogy": true}, {"formula": "RbMnBr3", "space_group": "Pnma", "share_of_atoms": 0.476, "formation_energy_eV_per_atom": -1.585, "structure_is_by_analogy": true}], "energy_above_that_mixture_meV_per_atom": 22}, "structure": {"cell": {"a": 7.237, "b": 7.488, "c": 9.708, "beta": 110.08}, "sites": [["Rb", "2e", 0.1954, 0.25, 0.0385], ["Rb", "2e", 0.295, 0.25, 0.5834], ["Mn", "2e", 0.7912, 0.25, 0.2144], ["Br", "2e", 0.5725, 0.25, 0.3632], ["Br", "2e", 0.6212, 0.25, 0.9406], ["Br", "4f", -0.0232, 0.0083, 0.7222]], "relaxed_in": "r²SCAN+U+rVV10 (U = 1.7 eV on Mn)", "before_relaxation": {"source": "a calculated one from the Alexandria database", "space_group": "P2_1/m", "cell": {"a": 7.72, "b": 7.728, "c": 9.742, "beta": 108.65}, "sites": [["Rb", "2e", 0.2118, 0.25, 0.0476], ["Rb", "2e", 0.2808, 0.25, 0.5731], ["Mn", "2e", 0.7796, 0.25, 0.2049], ["Br", "2e", 0.5801, 0.25, 0.3625], ["Br", "2e", 0.6093, 0.25, 0.9396], ["Br", "4f", 0.0041, 0.0005, 0.735]]}}, "notes_on_the_results": {"notes": ["The lowest orders that were compared lie within 1 meV per magnetic atom of each other, so in this method the crystal would order only below about 10 K, if at all, unless other pairs of spins couple more strongly.", "Another structure of this formula, one from the Materials Project in space group I4/mmm, lies 12 meV per atom below the crystal. That structure has a formation energy of −1.693 eV per atom and 34.2 Å³ per atom, and is listed with 7 atoms in its primitive cell. On its own mesh of k-points, that structure's gap is 4.0 eV in r²SCAN+U+rVV10 (a full calculation may find another magnetic order, and a gap that differs by about 1 eV). The Materials Project or the COD lists a sample in that space group.", "Occupations of the d shells' natural orbitals, out of 1 for each spin, with U = 1.7 eV on Mn: Mn, majority 1.00 × 2, 0.99 × 3 and minority 0.09, 0.08, 0.07, 0.04 × 2."]}, "run_times": {"relaxation_and_ground_state": ["The learned potential PET-OMat, first guess at the structure, which DFT may not use (14 atoms): 10 s on 4 vCPUs (AMD EPYC).", "r²SCAN+U+rVV10 single point, 16 runs (spin-polarised): from 7 s (28 atoms, 9 k-points, light settings) to 23 s (28 atoms, 24 k-points, light settings) on 16 vCPUs (Intel Xeon), summing to 3.4 min.", "r²SCAN+U+rVV10 single point, 6 runs (14 atoms, 18 k-points, spin-polarised, light settings): 10 to 20 s each on 4 vCPUs (Intel Xeon), summing to 95 s.", "r²SCAN+U+rVV10 relaxation, 5 runs (spin-polarised): from 13 s (14 atoms, 24 k-points, 2 steps) to 62 s (28 atoms, 45 k-points, 2 steps) on 16 vCPUs (Intel Xeon), summing to 2.3 min.", "r²SCAN+U+rVV10 single point with band energies, 2 runs (28 atoms, 45 k-points, spin-polarised): 61 s (bands at 7 k-points) and 2.3 min (bands at 76 k-points) on 16 vCPUs (Intel Xeon).", "Together these used 2.5 vCPU-hours."]}}